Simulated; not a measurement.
{"formula": "Ba2Ga3Te6O16F5", "space_group": "P4/mbm", "property": "band gap", "method": {"name": "HSE06, without phonons or spin–orbit coupling, but for the values that name the coupling", "program": "dft", "known_error": "In our tests on crystals other than halides to which it gave 4 to 6 eV, HSE06 missed 14 measured band gaps by 0.4 eV on average, nearly always too narrow, and 28 edges of absorption by as much, either way."}, "notes": ["The change that spin–orbit coupling makes to the gap is from HSE06 made self-consistent with it."], "structure": {"cell": {"a": 8.942, "c": 11.758}, "sites": [["Ba", "4g", 0.1663, 0.6663, 0], ["Ga", "2b", 0, 0, 0.5], ["Ga", "4e", 0, 0, 0.1672], ["Te", "4h", 0.1881, 0.6881, 0.5], ["Te", "8k", 0.3372, 0.8372, 0.2559], ["O", "8j", 0.1009, 0.188, 0.5], ["O", "8k", 0.1977, 0.6977, 0.3208], ["O", "16l", 0.0855, 0.2011, 0.149], ["F", "2a", 0, 0, 0], ["F", "4e", 0, 0, 0.3274], ["F", "4f", 0, 0.5, 0.1339]], "relaxed_in": "r²SCAN", "starting_structure": "a calculated one from the Open Quantum Materials Database"}, "values": {"band_gap_eV": 4.76, "gap_type": "indirect, but nearly direct", "valence_top_at": "R", "conduction_bottom_at": "Z", "least_direct_gap_eV": 4.79, "least_direct_gap_at": "Z", "band_gap_with_spin_orbit_eV": 4.72, "least_direct_gap_with_spin_orbit_eV": 4.73}, "ground_state": {"method": "r²SCAN", "program": "dft", "energy_above_hull_meV_per_atom": 0, "band_gap_eV": 3.96, "band_gap_with_spin_orbit_eV": 3.92, "magnetic_order": "none"}, "run_times": {"this_property": ["HSE06 single point with band energies, 2 runs (64 atoms): 28 s (4 k-points, bands at 2 k-points) and 91 s (8 k-points, bands at 4 k-points) on 32 vCPUs (Intel Xeon).", "HSE06+SOC single point with band energies (64 atoms, 4 k-points, bands at 2 k-points): 4.4 min on 32 vCPUs (Intel Xeon).", "Together these used 3.4 vCPU-hours."]}}